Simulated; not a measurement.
{"material": "amorphous Sn₆₃Zn₃₇ oxide", "nominal_atomic_percent": {"O": 61.98, "Sn": 23.95, "Zn": 14.07}, "how_its_cells_were_made": "The learned potential PET-MAD-S 1.6 cooled 6 melts of about 100 atoms (starting temperature 3300 to 3400 K) at 72 to 76 K/ps, with its pressure corrected to DFT's, to 45% of their starting temperature, and then to 300 K in a few ps. VASP, in r²SCAN+rVV10 without spin, then relaxed each glass's atoms and volume at 0 K. Springs kept the hot anions from pairing. So fast a quench leaves more disorder than a real glass has, and the composition may really crystallise or unmix.", "cell": "Number 4 of 6. One cell's values scatter about the glass's.", "atoms_in_the_cell": {"O": 62, "Sn": 24, "Zn": 14}, "structure": {"method": "A learned potential's quench, last relaxed in r²SCAN+rVV10 by our DFT code.", "cubic_cell_side_angstrom": 10.732, "positions_angstrom": {"O": [[0.09, 0.35, 4.19], [4.92, 9.01, 5.22], [3.3, 9.42, 0.37], [1.39, 3.69, 9.23], [0.52, 3.74, 1.53], [4.78, 10.41, 7.77], [0.19, 1.92, 7.51], [7.57, 9.92, 4.31], [2.46, 5.66, 7.21], [4.83, 7.37, 10.12], [7.34, 7.07, 4.31], [8.17, 3.88, 4.99], [8.18, 3.69, 1.4], [2.29, 3.18, 5.91], [5.78, 4.13, 3.33], [2.89, 0.67, 5.62], [7.81, 1.36, 10.28], [5.25, 6.64, 7.5], [9.68, 5.36, 3.29], [2.18, 1.37, 2.61], [6.11, 9.29, 2.21], [9.89, 9.89, 6.08], [8.51, 10.07, 1.43], [4.98, 3.93, 6.2], [4.99, 0.58, 10.6], [2.11, 6.67, 10.02], [8.46, 7.37, 8.89], [8.87, 3.41, 8.9], [7.18, 5.26, 9.52], [1.76, 10.46, 8.39], [4.37, 4.71, 8.98], [1.57, 5.98, 4.78], [1.62, 8.5, 3.2], [5.56, 1.1, 2.3], [10.69, 1.3, 10.29], [3.2, 4.36, 0.59], [1.28, 6.19, 1.73], [3.8, 9.99, 3.19], [0.26, 3.15, 4.14], [9.25, 10.23, 8.86], [2.69, 1.69, 0.11], [10.19, 5.12, 7.0], [5.67, 1.25, 5.36], [9.81, 8.35, 3.09], [6.1, 2.88, 8.71], [5.58, 3.4, 0.66], [3.41, 2.07, 8.33], [4.03, 6.81, 2.36], [9.87, 7.37, 5.64], [10.05, 5.55, 10.43], [0.54, 9.08, 0.29], [7.78, 7.05, 1.28], [8.1, 1.18, 6.78], [0.24, 7.89, 7.96], [8.13, 1.7, 3.52], [7.23, 8.91, 6.88], [2.98, 4.19, 3.5], [2.08, 8.61, 5.67], [6.62, 9.32, 9.96], [3.22, 8.44, 8.33], [7.48, 5.81, 6.75], [4.39, 6.55, 4.97]], "Sn": [[3.4, 8.05, 3.97], [3.58, 0.36, 1.48], [9.17, 8.68, 7.56], [8.89, 0.58, 4.98], [1.24, 4.97, 0.05], [0.97, 4.86, 3.21], [8.78, 5.75, 5.14], [5.65, 10.52, 3.9], [3.58, 6.49, 8.67], [4.66, 9.42, 9.57], [7.87, 8.45, 2.71], [9.12, 5.51, 8.66], [4.36, 4.8, 2.16], [6.79, 10.7, 0.69], [7.38, 3.33, 10.31], [1.55, 1.6, 9.03], [9.22, 1.46, 8.53], [0.24, 8.92, 4.63], [6.03, 4.74, 7.81], [1.59, 1.72, 4.51], [3.25, 4.95, 5.46], [6.15, 7.49, 5.92], [4.21, 2.94, 9.95], [2.98, 9.89, 6.92]], "Zn": [[6.48, 0.06, 6.94], [0.43, 7.93, 1.72], [6.42, 3.14, 5.0], [6.95, 7.35, 10.25], [9.18, 3.31, 3.32], [3.26, 7.49, 0.76], [0.91, 1.94, 1.19], [8.93, 5.53, 1.39], [0.89, 3.81, 7.26], [0.86, 6.68, 6.6], [1.26, 8.67, 9.35], [6.7, 2.72, 2.37], [9.83, 10.21, 0.05], [4.07, 2.09, 6.52]]}}, "density": {"method": "The volume that VASP's r²SCAN+rVV10 gave after the learned potential's quench.", "known_error": "It was 4% from the measured density (root mean square) in 45 oxide glasses and dense films.", "g_per_cm3": 6.39}, "thermal_conductivity": {"method": "Calculated by the harmonic theory of Allen and Feldman, in r²SCAN+rVV10 without spin, by our plane-wave PAW DFT code. That relaxed the cell's atoms again at its volume, to 0.003 eV/Å, and found its force constants by perturbation theory, at 500 eV and Γ. They were interpolated to 4×4×4 wavevectors, with the long-ranged forces of the Born charges. A mode's diffusivity sums its couplings to the others by the heat flux, and we gave that sum's delta function a Gaussian's standard deviation of 1 meV, which is four spacings of the lower half of the modes. The modes have Bose–Einstein statistics, and the structure is frozen at every temperature. Anharmonicity, the long free paths of sound waves, any electrons' heat and a film's interfaces are left out.", "known_error": "It usually reads low, and it failed its check on films. For about 55 bulk oxide glasses at room temperature, it gave a median 0.8 of the measured value, and 0.65 to 1.1 for eight in ten. About a quarter of those were measured as diffusivities, which we multiplied by our own heat capacities. For 19 oxide and nitride films the median was 0.8 too, but that range was 0.5 to 1.6, and it predicted the changes between one laboratory's films no better than assuming none. In–Zn and In–Ga–Zn oxides read 0.45 to 0.75, and no oxide of Hf or Zr could be checked. Other temperatures are nearly unchecked, and the cold values can be much lower still, as Si₃N₄'s was at 100 K.", "at_300_k_w_per_m_k": 0.814, "along_x_y_and_z_at_300_k_w_per_m_k": [0.832, 0.803, 0.807], "by_temperature_w_per_m_k": {"100 K": 0.446, "150 K": 0.592, "200 K": 0.693, "250 K": 0.765, "300 K": 0.814, "400 K": 0.875, "500 K": 0.909, "600 K": 0.928}}, "dielectric_response": {"method": "Perturbation theory in r²SCAN+rVV10 by our DFT code, on a shifted 2×2×2 mesh, with the ions' part from the harmonic modes at Γ. One soft mode can dominate that part in a cell.", "known_error": "These weren't themselves checked against measurements. In 356 oxide cells both constants were a median 2% above those of a method in VASP, whose static constant erred by about 25% against measured oxides. That one was 1.6 to 1.8 times too high for five of nine films with much La or Zr, and only 0.4 to 0.6 of the four highest measured constants, those of Nb₂O₅, SrTa₂O₆, LaLuO₃ and a bismuth borate.", "electronic_dielectric_constant": 4.38, "static_dielectric_constant": 14.6, "mean_born_charges_e": {"O": -2.08, "Sn": 4.06, "Zn": 2.24}}, "run_times": ["r²SCAN+rVV10 relaxation, perturbation theory with a field and Allen–Feldman sums in our DFT code (100 atoms): 788 s on 16 vCPUs (AMD EPYC)."]}